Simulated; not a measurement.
{"formula": "Sr6Sb2O11", "space_group": "P1", "property": "spin–orbit splittings at the band edges", "method": {"name": "r²SCAN with spin–orbit coupling", "program": "dft", "known_error": "In our tests on 11 semiconductors with no atom heavier than tellurium, r²SCAN's split-off energies were typically 5% under the measured ones (in Carrier and Wei, arXiv:cond-mat/0403409), while its gaps are usually too narrow, and its spin splittings have had only one test against measurement (Sakano et al., arXiv:1205.3005)."}, "notes": ["The bands, and so the gap, were made self-consistent with spin–orbit coupling, with no atom moved.", "Coordinates of k are in the reciprocal axes of the conventional cell.", "The remaining notes are on the crystal's structure and ground state.", "The gap in r²SCAN is typically 20 to 30% too narrow, by our tests."], "structure": {"cell": {"a": 5.948, "b": 5.956, "c": 19.38, "alpha": 90.85, "beta": 97.53, "gamma": 119.75}, "sites": [["Sr", "1a", 0, 0, 0], ["Sr", "1a", 0.0392, 0.9558, 0.1911], ["Sr", "1a", 0.1369, 0.519, 0.6911], ["Sr", "1a", 0.1825, 0.049, 0.374], ["Sr", "1a", 0.2415, 0.5969, 0.8732], ["Sr", "1a", 0.4626, 0.6796, 0.2881], ["Sr", "1a", 0.5185, 0.2337, 0.7873], ["Sr", "1a", 0.5602, 0.7243, 0.4702], ["Sr", "1a", 0.6227, 0.3133, 0.97], ["Sr", "1a", 0.7038, 0.2698, 0.1612], ["Sr", "1a", 0.7927, 0.8704, 0.6611], ["Sr", "1a", 0.905, 0.4214, 0.4997], ["Sb", "1a", 0.2708, 0.6344, 0.0805], ["Sb", "1a", 0.3496, 0.0704, 0.5805], ["Sb", "1a", 0.8173, 0.3566, 0.3305], ["Sb", "1a", 0.881, 0.9134, 0.8306], ["O", "1a", -0.0014, 0.629, 0.2664], ["O", "1a", 0.0463, 0.7874, 0.7669], ["O", "1a", 0.0827, 0.2792, 0.1107], ["O", "1a", 0.1583, 0.4793, 0.3929], ["O", "1a", 0.2342, 0.1501, 0.8846], ["O", "1a", 0.2932, 0.2042, 0.6628], ["O", "1a", 0.3262, 0.4988, 0.9984], ["O", "1a", 0.3493, 0.7383, 0.581], ["O", "1a", 0.405, 0.2559, 0.4988], ["O", "1a", 0.4121, 0.9901, 0.0505], ["O", "1a", 0.4697, 0.236, 0.2685], ["O", "1a", 0.5325, 0.676, 0.7736], ["O", "1a", 0.5325, 0.769, 0.1625], ["O", "1a", 0.6381, 0.0723, 0.3927], ["O", "1a", 0.709, 0.0308, 0.8947], ["O", "1a", 0.7338, 0.239, 0.61], ["O", "1a", 0.7629, 0.6032, 0.3874], ["O", "1a", 0.8433, 0.6369, 0.8935], ["O", "1a", 0.8846, 0.1182, 0.2757], ["O", "1a", 0.9206, 0.1954, 0.77], ["O", "1a", 0.9388, 0.6348, 0.0804], ["O", "1a", 0.9659, 0.8546, 0.5501]], "relaxed_in": "r²SCAN", "starting_structure": "a guess, made by putting other elements into another crystal's structure, and relaxing or resizing it with learned potentials"}, "values": {"r²SCAN_gap_without_the_coupling_eV": 3.29, "r²SCAN_gap_with_the_coupling_eV": 3.29, "valence_top_at": "near k = (0, 0.5, −0.17)", "conduction_bottom_at": "Γ", "valence_spin_splitting_meV": 0, "valence_spin_splitting_coefficient_α_eV_Å": "under 0.05", "conduction_spin_splitting_meV": 0, "conduction_spin_splitting_coefficient_α_eV_Å": "under 0.05"}, "ground_state": {"method": "r²SCAN", "program": "dft", "energy_above_hull_meV_per_atom": 0, "magnetic_order": "none"}, "notes_on_the_results": {"notes": ["Without the coupling, neither edge is a threefold level that lies clear of the other bands, so no split-off energy is given.", "Spins at the valence edge: the band's two branches lie within 1 meV of each other. Near the zone-boundary point k = (0, 0.5, 0) they have no splitting that is linear in k, or one with a coefficient under 0.05 eV Å. The fit gives about 0.006, which is too small to be resolved here.", "Spins at the conduction edge: the band's two branches lie within 1 meV of each other. Near Γ they have no splitting that is linear in k, or one with a coefficient under 0.05 eV Å. The fit gives about 0.005, which is too small to be resolved here."]}, "run_times": {"this_property": ["r²SCAN+SOC single point with band energies (38 atoms, 16 k-points, with a search for the band edges over many further k-points): 2.6 min on 16 vCPUs (AMD EPYC)."]}}